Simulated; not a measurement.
{"formula": "KAgSO4", "space_group": "P31c", "property": "effective masses", "method": {"name": "r²SCAN without spin–orbit coupling or phonons, as the bare bands' conductivity masses, averaged over each edge's carriers at 300 K", "program": "The DFT code and BoltzTraP2 26.3.1", "known_error": "In our tests against HSE06 with spin–orbit coupling, r²SCAN's mean masses were 8% off for the electrons of 12 semiconductors and 13% off for the holes of nine, which were mostly too light."}, "notes": ["A carrier's mass is the harmonic mean over directions.", "The distance to the next band is the least at one k-point, among the states within 0.1 eV of the edge.", "Values are capped at 50 mₑ. A heavier mass is only rough, and the interpolation's noise can make it far too light.", "The remaining notes are on the crystal's structure and ground state.", "r²SCAN puts Cu's and Ag's filled d levels too high, so such a compound's gap is typically 0.8 to 1.5 eV too narrow, and can close."], "values": {"electron_mass_mₑ": 0.61, "electron_masses_by_direction_mₑ": {"in the ab plane": 0.56, "along c": 0.75}, "electron_density_of_states_mass_mₑ": 0.6, "effective_density_of_conduction_states_at_300_K_per_cm3": 1.2e+19, "conduction_bottom_at": "Γ", "distance_to_the_next_conduction_band_eV": 0.92, "hole_mass_mₑ": 3.0, "hole_masses_by_direction_mₑ": {"in the ab plane": 2.0, "along c": "over 50"}, "hole_density_of_states_mass_mₑ": 12, "effective_density_of_valence_states_at_300_K_per_cm3": 1e+21, "valence_top_at": "M", "distance_to_the_next_valence_band_eV": 0.0}, "structure": {"cell": {"a": 5.429, "c": 8.871}, "sites": [["K", "2a", 0, 0, 0], ["Ag", "2b", "1/3", "2/3", 0.2355], ["S", "2b", "1/3", "2/3", 0.7977], ["O", "2b", "1/3", "2/3", 0.9639], ["O", "6c", 0.115, 0.3812, 0.7414]], "relaxed_in": "r²SCAN", "starting_structure": "a calculated one, made by putting other elements into a structure from the Materials Project or the Crystallography Open Database and relaxing it with the learned potential PET-OMat"}, "ground_state": {"method": "r²SCAN", "program": "dft", "energy_above_hull_meV_per_atom": 29, "magnetic_order": "none"}, "notes_on_the_results": {"notes": ["Holes, whose edge lies at M: 2.00 mₑ in the ab plane and 440 along c, with a harmonic mean of 2.99. Their density-of-states mass, with all bands and valleys, is 11.9 mₑ. At the edge's own wavevector, the next band lies 0.02 eV lower. Among the states within 0.1 eV of the edge, that vertical distance falls to zero."]}, "run_times": {"this_property": ["r²SCAN single point with band energies, 2 runs (14 atoms, 48 k-points): 28 s (bands at 40 k-points) and 30 s (bands at 51 k-points) on 4 vCPUs (Intel Xeon).", "r²SCAN single point with band energies, 3 runs (14 atoms, 48 k-points): from 18 s to 24 s (both of those: bands at 320 k-points) on 16 vCPUs, summing to 65 s.", "BoltzTraP2, band interpolation and Boltzmann transport (14 atoms, 3 bands, 238 irreducible k-points): 3 s on 4 vCPUs (AMD EPYC).", "Together these used 21 vCPU-minutes."]}}